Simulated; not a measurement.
{"formula": "Sr5CaAg2", "space_group": "Immm", "property": "electric field gradients and quadrupole couplings", "method": {"name": "r²SCAN", "program": "dft", "known_error": "In our tests on 74 crystals, 83 quadrupole couplings of various elements lay typically 10% from the measured ones, and within 25% four times in five, though small ones can be far off."}, "notes": ["The gradients are for atoms at rest. Vzz is the tensor's principal value of largest size. A coupling is the size of eQVzz/h, for the isotope's tabulated quadrupole moment Q (Stone, IAEA, INDC(NDS)-0833, 2021). A site's number counts its element's sites in the structure's order."], "caution": "Some of these results are doubtful; see the notes after them.", "structure": {"cell": {"a": 4.596, "b": 8.48, "c": 17.752}, "sites": [["Sr", "2a", 0, 0, 0], ["Sr", "8l", 0, 0.2431, 0.3441], ["Ca", "2d", 0.5, 0, 0.5], ["Ag", "4i", 0, 0, 0.1932]], "relaxed_in": "r²SCAN", "starting_structure": "a calculated one from the Alexandria database"}, "values": {"sites": {"Sr1": {"Vzz_1e21_V_per_m2": -3.3, "asymmetry": 0.13, "isotope": "87Sr", "quadrupole_coupling_size_MHz": 24.3, "highest_NQR_line_MHz": 4.05}, "Sr2": {"Vzz_1e21_V_per_m2": 1.52, "asymmetry": 0.94, "isotope": "87Sr", "quadrupole_coupling_size_MHz": 11.2, "highest_NQR_line_MHz": 1.73}, "Ca": {"Vzz_1e21_V_per_m2": -0.98, "asymmetry": 0.87, "Vzz_axis": "along a", "isotope": "43Ca", "quadrupole_coupling_size_MHz": 0.969, "highest_NQR_line_MHz": 0.191}, "Ag": {"Vzz_1e21_V_per_m2": -2.76, "asymmetry": 0.46}}}, "ground_state": {"method": "r²SCAN", "program": "dft", "energy_above_hull_meV_per_atom": 60, "magnetic_order": "none"}, "notes_on_the_results": {"notes": ["At Sr1, Sr2 and Ag, a coarser mesh of k-points may change the gradient by up to a quarter, or by 0.04 × 10²¹ V/m² where it is small.", "Where the asymmetry is near 1, Vzz's sign and axis say little."]}, "run_times": {"this_property": ["r²SCAN single point with electric field gradients, 2 runs (8 atoms): 12 s (1,280 k-points) and 12 s (588 k-points) on 16 vCPUs (AMD EPYC)."]}}